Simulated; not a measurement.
{"formula": "Gd3Zn11", "space_group": "Immm", "property": "orbital make-up of the electronic states", "method": {"name": "r²SCAN, with Löwdin's projections of the states", "program": "our DFT code", "known_error": "In our tests on 61 crystals, our DFT code and VASP agreed within 0.05 eV on a centre and 1 point on a share nine times in ten, but another choice of orbitals often changes a share by 10 to 60% of itself, and typically moves a centre by 0.1 eV, or by 0.3 for an early metal's d and 0.7 for a metal's p."}, "notes": ["Our DFT code projects the states on free atoms' orbitals, made orthogonal by Löwdin's method, and our own script averages over energy, so counts and shares are approximate.", "A shell's centre is the mean energy of the middle 80% of its filled states, over all its element's atoms, and its marks are the means around their 10% and 90% points. Its count includes its share of the bonds, so a formally empty shell has one too.", "In our tests against measurement (in arXiv:1505.05245 and arXiv:2007.11150), r²SCAN put the d states of Zn and Cd 1.6 to 3.2 eV too high.", "r²SCAN puts Gd's filled 4f states about 3 eV too high, and its empty ones too low.", "Energies are from the Fermi level, and states are counted down to −12 eV, or −17 for Gd 5d and Zn 3d. A shell may have gaps between its marks, so its centre is a mean and needn't be a level. Weight in a distant band can pull a mark far out, and the centre too.", "Densities of states are of both spins, and are converged to about 5%, except beside narrow peaks and in dips. Those at the Fermi level are averaged over about 0.1 eV, so beside a steep edge they take in its tail.", "The d shell of Gd is wide enough to take in part of the neighbours' states, so its weight in the filled states and at the Fermi level can be too high.", "These states are calculated without spin–orbit coupling, which would split Gd 4f.", "The remaining notes are on the crystal's structure and ground state.", "r²SCAN can choose the wrong magnetic order in a metal."], "caution": "Some of these results are doubtful; see the notes after them.", "values": {"filled_shells": {"Gd 5d": {"electrons_per_atom": 3.0, "centre_eV": -2.21, "lower_mark_eV": -6.4, "upper_mark_eV": -0.3}, "Gd 4f": {"electrons_per_atom": 7.0, "centre_eV": -5.42, "lower_mark_eV": -5.7, "upper_mark_eV": -5.3}, "Zn 3d": {"electrons_per_atom": 10.0, "centre_eV": -7.51, "lower_mark_eV": -8.0, "upper_mark_eV": -7.0}}, "states_at_the_fermi_level_per_eV_per_atom": 0.44, "mean_states_per_eV_per_atom_in_ranges_from_the_fermi_level": {"−1.5 to 0 eV": 0.46, "−0.3 to 0 eV": 0.39, "0 to 0.3 eV": 0.42, "0 to 1.5 eV": 0.56}, "shares_at_the_fermi_level_percent": {"Gd 5d": 49, "Gd 4f": 2, "Zn 3d": 2, "the rest": 47}, "states_at_the_fermi_level_per_eV_per_atom_of_its_element": {"Gd 5d": 1.0, "Gd 4f": 0.047, "Zn 3d": 0.009}}, "structure": {"cell": {"a": 4.35, "b": 8.845, "c": 12.878}, "sites": [["Gd", "2a", 0, 0, 0], ["Gd", "4i", 0, 0, 0.2945], ["Zn", "2d", 0.5, 0, 0.5], ["Zn", "4h", 0, 0.1843, 0.5], ["Zn", "8l", 0, 0.2829, 0.1376], ["Zn", "8l", 0, 0.359, 0.3416]], "relaxed_in": "r²SCAN", "starting_structure": "a measured one from the Crystallography Open Database"}, "ground_state": {"method": "r²SCAN", "program": "our DFT code", "energy_above_hull_meV_per_atom": 0, "magnetic_order": "ferromagnetic"}, "notes_on_the_results": {"notes": ["Within 1.5 eV of the Fermi level the density of states, per eV and atom and averaged over about 0.1 eV, is highest (2.48) at the upper end of that range. Within 1.5 eV of the Fermi level it is lowest (0.31) at +1.05 eV.", "The rest of the states lies in shells that aren't named, such as most elements' outer s, or in no orbital, as between the atoms. At the Fermi level it is so large that the named shells are a poor description. Most metals' empty p shells aren't projected on, so their neighbours' counts and shares take in part of that weight."]}, "run_times": {"this_property": ["Our DFT code, r²SCAN single point with density of states (14 atoms, 9×9×9 k-mesh, 17×17×17 k-mesh for the density of states, spin-polarised): 4.3 min on 16 vCPUs (AMD EPYC)."]}}